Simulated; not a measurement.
{"formula": "C12H8Ag2N4", "space_group": "C2/c", "property": "surface energy and band edges", "of": {"face": "(2 0 -1)", "terminations": ["Ag, with H (out of CNH) at 0.37 Å, CN (out of C3N) at 1.08 Å, Ag at 1.55 Å, H at 1.72 Å, 2 C (out of C3N) at 2.10 Å, CH at 2.31 Å, CH at 2.60 Å, CN (out of CNH) at 2.76 Å and Ag at 3.09 Å beneath it as cut", "H (out of CNH), with CN (out of C3N) at 0.71 Å, H at 1.35 Å, 2 C (out of C3N) at 1.73 Å, CH at 1.94 Å, CH at 2.23 Å, CN (out of CNH) at 2.39 Å, CNH at 3.07 Å, CH at 3.22 Å, CH at 3.51 Å, C3N at 3.76 Å, H at 4.11 Å, Ag at 4.27 Å, H at 4.44 Å, C3N at 4.79 Å, CH at 5.04 Å, CH at 5.33 Å, CNH at 5.48 Å and Ag at 5.82 Å beneath it as cut"]}, "method": {"name": "r²SCAN+rVV10 on a slab", "program": "dft"}, "notes": ["The cut isn't flat, but goes round some atoms.", "The cut breaks 3.6 Ag–N (2.08 to 2.10 Å) bonds per nm², for the two new faces together.", "The slab's two sides differ, so its energy and stress are their means, and any pair of numbers is in the order of the terminations.", "The slab is bare and stoichiometric. A learned potential (PET-OMat) chose its cut.", "The remaining notes are on the crystal's structure and ground state.", "The gap in r²SCAN+rVV10 is typically 20 to 30% too narrow, by our tests."], "caution": "Some of these results are doubtful; see the notes after them.", "values": {"mean_surface_energy_J_per_m2": null, "ionisation_energy_eV": null, "electron_affinity_eV": null}, "structure": {"cell": {"a": 12.38, "b": 8.219, "c": 11.965, "beta": 121.07}, "sites": [["Ag", "4c", 0.25, 0.25, 0], ["Ag", "4e", 0, 0.6059, 0.25], ["C", "8f", 0.0208, 0.09, 0.4154], ["C", "8f", 0.036, 0.0613, 0.6222], ["C", "8f", 0.0579, 0.1553, 0.5382], ["C", "8f", 0.1142, 0.3162, 0.5733], ["C", "8f", 0.1642, 0.4446, 0.1625], ["C", "8f", 0.1715, 0.4042, 0.5197], ["N", "8f", 0.1114, 0.4146, 0.6655], ["N", "8f", 0.2022, 0.445, 0.0762], ["H", "8f", 0.0354, 0.1613, 0.3481], ["H", "8f", 0.0688, 0.1045, 0.7202], ["H", "8f", 0.1746, 0.3406, 0.2225], ["H", "8f", 0.1938, 0.3688, 0.4471]], "relaxed_in": "r²SCAN+rVV10", "starting_structure": "a measured one from the Crystallography Open Database", "slab": {"atoms": 156, "thickness_A": 18.6, "surface_cell": {"a": 8.22, "b": 11.04, "gamma": 111.8}}}, "ground_state": {"method": "r²SCAN+rVV10", "program": "dft", "energy_above_hull_meV_per_atom": 222, "magnetic_order": "none"}, "notes_on_the_results": {"notes": ["As cut, the slab has an electric field inside, from a polar cut or from charge that passes between its sides, and it wasn't relaxed. Another termination of this face needn't have one. Such a field tilts a slab's levels, and makes its energy depend on its thickness. So its figures are unreliable, and none is given as a value."], "on_the_method": {"known_error": "None applies, since it gives no value."}}, "run_times": {"this_property": ["The learned potential PET-OMat, first guess at the structure, which DFT may not use (52 atoms): 20 s on 4 vCPUs (AMD EPYC).", "The learned potential PET-OMat, screening and relaxations of candidate slabs, 7 runs: from 8 s (at most 128 atoms) to 7.3 min (at most 200 atoms, 5 faces) on 16 vCPUs, summing to 32 min.", "r²SCAN+rVV10 single point, 23 runs: from 6 s (52 atoms, 24 k-points) to 8.4 min (260 atoms, 28 k-points, cell with vacuum) on 16 vCPUs, summing to 44 min.", "r²SCAN+rVV10 relaxation in a fixed cell, 2 runs (4 k-points, cell with vacuum): 1.9 min (208 atoms, 13 steps) and 2.3 min (156 atoms, 16 steps) on 16 vCPUs (AMD EPYC).", "r²SCAN+rVV10 single point with band energies, 3 runs: from 6 s (52 atoms, 18 k-points, bands at 1 k-point) to 1.8 min (208 atoms, 6 k-points, bands at 17 k-points, cell with vacuum) on 16 vCPUs, summing to 2.0 min.", "HSE06 single point with band energies (52 atoms, 18 k-points, bands at 3 k-points): 34 s on 16 vCPUs (AMD EPYC).", "HSE06 single point (156 atoms, 4 k-points, cell with vacuum): 5.3 min on 16 vCPUs (Intel Xeon).", "Together these used 23 vCPU-hours.", "These runs were for 6 cuts of its faces together."]}}